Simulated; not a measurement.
{"formula": "La2Ir3PdSb4", "space_group": "P-4m2", "property": "Mössbauer parameters", "of": {"nucleus": "121Sb"}, "method": {"name": "r²SCAN", "program": "dft", "known_error": "In our tests its isomer shifts missed 16 measured ones by 0.5 mm/s on average, and its quadrupole couplings missed 83 measured ones of various elements, three of them Sb's, by 10% in the median."}, "notes": ["The parameters are for atoms at rest. Velocities are for the γ ray of 37.13 keV. The coupling is eQVzz, for the ground level's tabulated quadrupole moment Q of −543 mb (Stone, IAEA, INDC(NDS)-0833, 2021). A site's number counts its element's sites in the structure's order.", "The isomer shift is against InSb, from the density at the nucleus by a straight line that is fitted to the measured shifts of 16 sites. In our tests that line put InSb itself at +0.47 mm/s, and not at zero. How well it ranks similar crystals hasn't been tested.", "Spin–orbit coupling is left out, which can move the gradients at and beside Ir and Sb. In our tests it moved some heavy elements' by next to nothing, and Bi's in Bi₂Se₃ by over half."], "structure": {"cell": {"a": 4.63, "c": 10.339}, "sites": [["La", "2g", 0, 0.5, 0.247], ["Ir", "1a", 0, 0, 0], ["Ir", "2g", 0, 0.5, 0.6182], ["Pd", "1b", 0.5, 0.5, 0], ["Sb", "1c", 0.5, 0.5, 0.5], ["Sb", "1d", 0, 0, 0.5], ["Sb", "2g", 0, 0.5, 0.8696]], "relaxed_in": "r²SCAN", "starting_structure": "a calculated one from the Alexandria database"}, "values": {"sites": {"Sb1": {"isomer_shift_mm_per_s": 2.16, "quadrupole_coupling_mm_per_s": 4.26, "Vzz_1e21_V_per_m2": -9.71, "asymmetry": 0, "Vzz_axis": "along c"}, "Sb2": {"isomer_shift_mm_per_s": 2.03, "quadrupole_coupling_mm_per_s": 4.58, "Vzz_1e21_V_per_m2": -10.4, "asymmetry": 0, "Vzz_axis": "along c"}, "Sb3": {"isomer_shift_mm_per_s": 2.24, "quadrupole_coupling_mm_per_s": -1.39, "Vzz_1e21_V_per_m2": 3.17, "asymmetry": 0.1, "Vzz_axis": "at right angles to c"}}, "mean_isomer_shift_mm_per_s": 2.17}, "ground_state": {"method": "r²SCAN", "program": "dft", "energy_above_hull_meV_per_atom": 8, "magnetic_order": "none"}, "notes_on_the_results": {"notes": ["By Löwdin's projections, Sb1's valence shell holds 1.52 s and 3.36 p electrons, of which the p orbital along the axis of Vzz holds 1.22 electrons, and the two across it 1.07 each on average; Sb2's valence shell holds 1.53 s and 3.35 p electrons, of which the p orbital along the axis of Vzz holds 1.23 electrons, and the two across it 1.06 each on average; Sb3's valence shell holds 1.53 s and 3.49 p electrons, of which the p orbital along the axis of Vzz holds 1.18 electrons, and the two across it 1.15 each on average. These counts move charge from anions to cations, so they compare only between sites with like neighbours, and to about 0.03 electron. In our tests an imbalance of under 0.2 electron followed the gradient poorly. In a few test crystals an s electron was worth about −19 mm/s of shift, and a p electron +1."]}, "run_times": {"this_property": ["r²SCAN single point with electric field gradients (10 atoms, 1,800 k-points): 36 s on 16 vCPUs (AMD EPYC).", "r²SCAN single point with electric field gradients (10 atoms, 800 k-points): 57 s on 4 vCPUs (AMD EPYC).", "r²SCAN single point (10 atoms, 384 k-points): 44 s on 4 vCPUs (AMD EPYC).", "Together these used 16 vCPU-minutes."]}}